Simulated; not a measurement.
{"material": "amorphous Al₅₂Si₄₈ oxide", "family": "silicate glasses and oxynitrides", "design": {"base": "Si", "second": "Al", "second_percent": 52, "third": null, "third_percent": 0, "fourth": null, "fourth_percent": 0, "nitrogen": 0}, "nominal_atomic_percent": {"Al": 18.98, "O": 63.5, "Si": 17.52}, "method": "One cell of this glass, which learned potentials quenched from the melt and DFT then relaxed. One cell's values scatter about the glass's. Springs kept the hot anions from pairing. So fast a quench leaves more disorder than a real glass has, and the composition may really crystallise or unmix. VASP then calculated the cells in r²SCAN+rVV10 at one k-point, without spin. A cell counts as relaxed if no force is over 0.15 eV/Å. A learned potential proposes how the ions follow a strain or a field, and directions in which it slides are pinned. That can leave one cell's modulus a fifth too high. The moduli are Voigt's averages, an upper bound. Neighbours are counted within 1.32 times the cation's usual distance to its three nearest anions, and their means are over the cations. The mean bond length averages each kind of bond's median. The formation energy is from the elements' crystals and molecules, whose runs had their own cutoff and k-meshes, with no correction. The electrons' responses are plain r²SCAN's. The spectrum is of independent electrons on a finer mesh, with the empty bands raised by HSE06's shift. Tauc's line is fitted where α is 30,000 to 200,000 per cm, and no gap is given where it ends well below the cells' lowest transitions. The index is at 633 nm, from ε∞ in a finite field, with that spectrum's dispersion.", "check_against_measurements": {"summary": "Against measurements on dense films and bulk glasses of oxides and oxynitrides, this method's mean error, and its root-mean-square error in a change, were: density 1% low and 5% (45 cases); Young's modulus 18% low and 21% (29 cases); index 1% high and 3% (34 cases); dielectric constant κ 3% low and 37% (76 cases); Tauc gap 13% low and 23% (31 cases, and 1 with no value). Over amorphous materials of all sorts, they were 1% high and 2% for 50 bond lengths, and 1% high and 13% for 53 coordination numbers. No formation energy or thermal conductivity was compared.", "properties": {"density": {"bar": "met", "least_change_taken_as_resolved": "12%"}, "Young's modulus": {"bar": "missed, with an error in a change of 21% (23% among films), against a bar of 11% and 64% for predicting no change", "least_change_taken_as_resolved": "26%"}, "refractive index": {"bar": "missed, with an error in a change of 4.1% among films, against a bar of 3.5% and 19% for predicting no change", "least_change_taken_as_resolved": "7%"}, "dielectric constant κ": {"bar": "missed, with an error in a change of 37% (45% among films), against a bar of 15% and 90% for predicting no change", "least_change_taken_as_resolved": "57%"}, "Tauc gap": {"bar": "missed, with an error in a change of 23%, against a bar of 9% and 39% for predicting no change", "least_change_taken_as_resolved": "26%"}, "mean bond length": {"bar": "missed, with an error in a change of 2.7% among films, against a bar of 2% and 22% for predicting no change", "least_change_taken_as_resolved": "4%"}, "mean coordination number": {"bar": "missed, with an error in a change of 13% (15% among films), against a bar of 10% and 69% for predicting no change", "least_change_taken_as_resolved": "17%"}}}, "atoms_in_the_cell": {"Al": 18, "O": 61, "Si": 17}, "density_g_per_cm3": 2.777, "youngs_modulus_gpa": 93.703, "mean_coordination": 4.229, "mean_bond_length_angstrom": 1.725, "formation_energy_ev_per_atom": -3.044, "static_dielectric_constant": 6.348, "refractive_index": 1.591, "tauc_gap_ev": 6.272, "bulk_modulus_gpa": 58.944, "shear_modulus_gpa": 37.935, "electronic_dielectric_constant": 2.5, "hse06_gap_between_levels_at_gamma_ev": 5.946, "failures": [], "structure_from_the_learned_potential": {"cubic_cell_side_angstrom": 10.526, "positions_angstrom": {"Al": [[7.163, 1.313, 2.676], [0.377, 9.692, 1.28], [0.498, 9.596, 8.897], [10.401, 7.06, 6.601], [3.428, 5.37, 9.419], [8.327, 5.569, 3.059], [1.263, 4.221, 6.994], [3.694, 10.461, 8.304], [5.189, 7.318, 6.293], [2.915, 8.316, 0.158], [6.935, 1.318, 7.986], [7.854, 9.074, 1.477], [2.202, 6.903, 7.861], [3.394, 5.561, 5.455], [8.886, 5.124, 8.704], [10.084, 3.928, 1.021], [4.225, 2.603, 6.547], [4.79, 1.748, 3.965]], "O": [[5.635, 0.04, 8.466], [1.853, 0.235, 8.768], [8.328, 2.088, 3.606], [7.774, 0.994, 9.434], [3.281, 9.553, 6.881], [6.978, 4.829, 3.769], [1.037, 5.855, 6.184], [1.615, 2.752, 9.672], [3.281, 6.348, 3.927], [1.132, 2.455, 7.144], [3.027, 3.962, 6.146], [3.125, 7.111, 9.417], [1.248, 7.875, 3.642], [9.228, 2.553, 0.468], [9.502, 4.212, 2.708], [7.205, 8.787, 3.057], [8.098, 10.105, 5.299], [9.337, 6.787, 3.752], [0.736, 7.923, 7.944], [10.176, 10.307, 7.432], [5.271, 5.632, 5.582], [3.422, 2.081, 0.807], [9.992, 8.456, 5.514], [3.276, 4.593, 0.378], [3.482, 1.747, 7.994], [8.173, 8.898, 7.587], [1.17, 3.631, 1.462], [9.174, 8.101, 0.704], [2.001, 5.164, 8.364], [5.685, 2.344, 2.385], [5.931, 8.596, 5.383], [0.477, 2.075, 3.509], [9.854, 9.284, 2.733], [6.123, 0.414, 3.844], [3.205, 7.998, 1.821], [9.802, 4.074, 7.64], [1.757, 0.218, 4.825], [6.159, 7.222, 7.704], [9.756, 3.482, 5.259], [3.544, 9.017, 4.278], [1.243, 8.832, 10.485], [4.029, 9.513, 9.867], [5.346, 3.103, 5.076], [8.869, 6.458, 7.29], [7.775, 6.039, 1.491], [9.715, 5.357, 10.405], [5.751, 2.653, 7.727], [4.866, 4.904, 8.605], [7.478, 4.27, 6.247], [1.532, 0.164, 2.092], [8.07, 0.39, 1.434], [8.209, 1.86, 6.905], [10.058, 0.019, 10.374], [5.695, 3.103, 10.372], [5.529, 0.619, 0.627], [3.477, 6.927, 6.636], [7.49, 4.174, 8.946], [3.17, 1.835, 3.356], [7.962, 6.726, 9.424], [6.67, 8.927, 0.106], [4.191, 0.978, 5.546]], "Si": [[1.749, 1.076, 3.397], [5.011, 2.121, 0.894], [8.779, 3.315, 6.552], [6.314, 4.454, 5.141], [6.8, 9.516, 4.424], [8.687, 6.627, 0.355], [9.125, 9.636, 6.457], [8.823, 1.076, 0.078], [7.679, 7.431, 7.966], [9.677, 2.901, 3.756], [2.372, 3.285, 0.502], [10.205, 8.123, 3.795], [1.866, 1.831, 8.384], [2.862, 7.796, 3.377], [5.951, 3.804, 8.934], [5.629, 9.971, 10.052], [3.166, 10.158, 5.393]]}}, "structure_relaxed_by_dft": {"cubic_cell_side_angstrom": 10.506, "positions_angstrom": {"Al": [[7.148, 1.317, 2.682], [0.363, 9.654, 1.269], [0.493, 9.574, 8.88], [10.372, 7.041, 6.568], [3.419, 5.362, 9.401], [8.31, 5.567, 3.052], [1.257, 4.21, 6.982], [3.685, 10.439, 8.294], [5.172, 7.305, 6.304], [2.911, 8.3, 0.155], [6.926, 1.298, 7.956], [7.847, 9.058, 1.485], [2.187, 6.889, 7.84], [3.384, 5.546, 5.446], [8.873, 5.126, 8.692], [10.071, 3.927, 1.022], [4.218, 2.599, 6.538], [4.774, 1.744, 3.959]], "O": [[5.626, 0.033, 8.438], [1.853, 0.228, 8.76], [8.301, 2.1, 3.619], [7.75, 0.993, 9.417], [3.264, 9.529, 6.872], [6.957, 4.832, 3.754], [1.039, 5.842, 6.167], [1.598, 2.746, 9.661], [3.275, 6.319, 3.913], [1.122, 2.444, 7.127], [3.02, 3.951, 6.138], [3.116, 7.1, 9.392], [1.246, 7.859, 3.624], [9.212, 2.556, 0.468], [9.481, 4.214, 2.705], [7.176, 8.76, 3.053], [8.081, 10.093, 5.281], [9.312, 6.782, 3.767], [0.72, 7.901, 7.921], [10.166, 10.304, 7.423], [5.265, 5.625, 5.589], [3.412, 2.071, 0.8], [9.982, 8.458, 5.502], [3.274, 4.587, 0.381], [3.478, 1.748, 7.986], [8.159, 8.897, 7.566], [1.173, 3.632, 1.48], [9.189, 8.106, 0.71], [1.989, 5.153, 8.353], [5.672, 2.339, 2.383], [5.915, 8.583, 5.396], [0.46, 2.053, 3.482], [9.819, 9.285, 2.737], [6.104, 0.415, 3.845], [3.218, 7.975, 1.808], [9.791, 4.072, 7.634], [1.737, 0.209, 4.821], [6.135, 7.218, 7.722], [9.766, 3.482, 5.253], [3.538, 8.999, 4.263], [1.239, 8.805, 10.456], [4.027, 9.486, 9.848], [5.332, 3.098, 5.063], [8.837, 6.447, 7.249], [7.768, 6.054, 1.486], [9.713, 5.35, 10.39], [5.751, 2.638, 7.701], [4.839, 4.877, 8.569], [7.474, 4.255, 6.227], [1.527, 0.138, 2.082], [8.051, 0.395, 1.439], [8.212, 1.843, 6.889], [10.034, 0.017, 10.35], [5.692, 3.081, 10.344], [5.519, 0.606, 0.626], [3.463, 6.914, 6.619], [7.47, 4.193, 8.93], [3.156, 1.821, 3.349], [7.995, 6.74, 9.401], [6.68, 8.904, 0.104], [4.178, 0.975, 5.54]], "Si": [[1.736, 1.057, 3.384], [5.001, 2.109, 0.891], [8.778, 3.306, 6.54], [6.301, 4.447, 5.129], [6.777, 9.495, 4.422], [8.698, 6.629, 0.358], [9.117, 9.64, 6.44], [8.803, 1.078, 0.079], [7.665, 7.429, 7.947], [9.66, 2.904, 3.749], [2.366, 3.281, 0.509], [10.187, 8.12, 3.792], [1.858, 1.823, 8.373], [2.864, 7.77, 3.363], [5.939, 3.792, 8.909], [5.629, 9.942, 10.027], [3.154, 10.134, 5.383]]}}, "run_times": ["melt and quench on the learned potential PET-MAD-S 1.6 (with VASP's single points, to correct its pressure), 6 runs (96 to 104 atoms): 4,679 to 5,391 s each on 4 vCPUs (AMD EPYC).", "r²SCAN+rVV10 relaxation in VASP, 6 runs (96 to 104 atoms): 183 to 563 s each on 16 vCPUs (AMD EPYC).", "r²SCAN response to a field in VASP, 4 runs (96 to 104 atoms): 742 to 1,303 s each on 16 vCPUs (AMD EPYC).", "r²SCAN+rVV10 force constants in VASP, 4 runs (96 to 104 atoms): 412 to 605 s each on 16 vCPUs (AMD EPYC, Intel Xeon).", "r²SCAN+rVV10 elastic constants in VASP, 6 runs (96 to 104 atoms): 475 to 1,056 s each on 16 vCPUs (AMD EPYC, Intel Xeon).", "HSE06 levels in VASP, 4 runs (96 to 104 atoms): 97 to 135 s each on 16 vCPUs (AMD EPYC).", "r²SCAN optical spectrum in VASP, 4 runs (96 to 104 atoms): 302 to 648 s each on 16 vCPUs (AMD EPYC, Intel Xeon).", "r²SCAN response to a field in VASP (again, by damped steps, as the Born charges had missed their sum rule) (104 atoms): 1,266 s on 16 vCPUs (Intel Xeon)."]}